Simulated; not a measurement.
{"property": "adsorption energy", "adsorbate": "InEt2(hmds)", "adsorbate_name": "(bis(trimethylsilyl)amido)diethylindium", "adsorbate_formula": "C10H28InNSi2", "surface": "α-cristobalite SiO₂(101) with 4.9 single silanols per nm²", "series": ["Adsorption of compounds of In on α-cristobalite SiO₂(101) with 4.9 single silanols per nm², changing the ligands", "Adsorption of InEt2(hmds) on the metals, nitrides and oxides that meet in selective deposition, changing the surface"], "definition": "The energy of the slab with one adsorbate, less those of the relaxed clean slab and the free adsorbate, so that a negative one means binding. It has no zero-point, thermal or spin–orbit term.", "method": "Plane-wave PAW DFT, with a dipole correction and Gaussian smearing of 0.01 eV, extrapolated to none. r²SCAN+rVV10 relaxed the slabs at a cutoff of 570 eV with the Γ point. rev-vdW-DF2, RPBE-D3, HSE06-D3 and ωB97M-V are self-consistent single points on those structures, at 510 eV (570 for ωB97M-V). D3 is the dftd3 library's, with zero damping for RPBE and Becke–Johnson damping for HSE06. The free adsorbate is in a box, at Γ, relaxed from a conformer that the learned potential OrbMol chose. The DFT code's cutoffs are the middle of a smooth edge, and its single points have its search for lower electronic states. The slab's runs have no spin, and that with the adsorbate was tested for a magnetic state.", "slab": "The slab was cut from the bulk crystal, with two sheets of tetrahedra. Its lowest layers are held at the bulk's places, and their cut bonds are capped with H. Its top was annealed with the learned potential PET-MAD-S 1.6, and r²SCAN+rVV10 then chose among several forms. Its cell has 64 O, 32 Si and 16 H, and one adsorbate on one side, which is 0.61 per nm².", "search": "The learned potential PET-MAD with D3 and another learned potential proposed poses from 240 starts and 48 further moves. DFT took a few steps in 10 trials, and went on to relax 4. The search was for the whole molecule, and didn't look for its reactions, whose products may lie much lower. Starts were put in contact, so a barrier may lie between the gas and a structure here.", "known_errors": "Against 14 measured energies of small molecules on hydroxylated silica, r²SCAN+rVV10 failed our check. It missed them by 0.51 eV on average (95% of their mean), mostly binding too strongly, and changes between like cases by 0.30 eV (326%). The other methods' errors in the energies were 83% in rev-vdW-DF2, 78% in RPBE-D3, 101% in HSE06-D3 and 93% in ωB97M-V. All but one of those cases set a powder against the best site of a small patch of glass, which has deep hollows and strained Si. They leave out additions across a Si–O bond, by a rule made after the first results. On quartz, the one crystal, r²SCAN+rVV10's error was 5%. None of those adsorbates had In or Si. In 76 adsorptions of molecules on silicon and, less often, its oxide and nitride, mostly weak ones, the mean differences from our values corrected to CCSD(T) were 8% (0.05 eV) for r²SCAN+rVV10, 10% for rev-vdW-DF2, 12% for ωB97M-V, 15% for RPBE-D3 and 17% for HSE06-D3. In 70 random cases, two searches that were at least as thorough as this one differed by over 0.05 eV in five (by up to 1.2 eV, or about 50%), and in a sixth only one of them found a minimum with the molecule whole. So a lower structure is missed in a few per cent or more. In 25 cases, 1.3 to 2 times the area moved the energy by 0.02 eV on average (1%), and 0.19 at most. In 27 cases on nine crystalline faces, a slab half as thick again moved it by 0.01 eV on average (1%) and 0.08 at most, but on rutile TiO₂(110) the thickness moved it by up to 0.3 eV (12%).", "notes": ["Relaxed again without the adsorbate, the slab ended 0.04 eV below its first form in r²SCAN+rVV10, and the energies count from that lower one."], "adsorption_energy_eV": {"r²SCAN+rVV10": -1.19, "rev-vdW-DF2": -1.04, "RPBE-D3": -1.14, "HSE06-D3": -1.27, "ωB97M-V": -1.22}, "agreement": "The 5 functionals agree on the sign. They span 0.23 eV, or 19% of r²SCAN+rVV10's value.", "log10_of_the_desorption_rate_per_s": {"about": "Only an estimate, which takes the binding energy for the barrier. Its prefactor of 1e16 per second is assumed, and could be off by two or three powers of ten. Each 0.1 eV of error in the energy is about another, and r²SCAN+rVV10 mostly binds too strongly, so the true rate is probably higher, and may lie outside the range. A reaction may come first.", "150 °C": {"r²SCAN+rVV10": 2, "range_over_the_functionals": [1, 4]}, "300 °C": {"r²SCAN+rVV10": 6, "range_over_the_functionals": [5, 7]}}, "in_r²SCAN+rVV10": {"geometry": {"about": "A bond here is a distance within 0.4 Å of the sum of two covalent radii, or 0.3 Å with H.", "binding": "No atom of it is within bonding distance of the surface. It accepts 1 hydrogen bond.", "hydrogen_bonds_ang": [{"surface O–H···N": 1.61}], "height_of_its_lowest_C_over_the_outermost_O_ang": 0.81, "its_most_changed_bonds_free_and_adsorbed_ang": {"In–N": [[2.121, 2.173]], "Si–N": [[1.706, 1.75], [1.706, 1.743]], "Si–C": [[1.89, 1.874], [1.89, 1.882], [1.875, 1.869], [1.875, 1.88]]}, "largest_move_in_the_slab_but_for_H_ang": {"O": 1.44}, "shortest_distance_to_its_periodic_images_ang": 4.44}, "parts_of_the_energy_eV": {"straining_the_slab": 0.33, "straining_the_adsorbate": 0.34, "between_its_periodic_images_without_the_slab": -0.02, "joining_the_two_in_those_shapes": -1.84}, "rVV10's_term_within_the_whole_eV": -0.73, "bader_charges_e": {"net_on_the_adsorbate's_atoms": 0.12, "at_its_closest_bonds_before_and_after": {"surface H (which had bonds to 1 O)": [0.63, 0.63], "adsorbate N (which had bonds to 1 In and 2 Si)": [-2.21, -2.15]}}, "dipole_of_the_free_adsorbate_debye": 1.72, "shift_of_the_vacuum_level_on_adsorption_eV": -0.32, "other_relaxed_structures": [{"binding": "Its In is bonded to 1 O of the surface.", "closest_bonds": ["adsorbate In (which had bonds to 2 C and 1 N) to surface O (which had bonds to 1 H and 1 Si), 2.45 Å"], "energy_from_the_same_zero_eV": -1.03}, {"binding": "Its In is near enough to the surface's O for a long or partial bond.", "closest_bonds": ["adsorbate In (which had bonds to 2 C and 1 N) to surface O (which had bonds to 1 H and 1 Si), 2.58 Å"], "energy_from_the_same_zero_eV": -0.96}], "structure": {"about": "In Å, from the slab's nearest atom, with z along the outward normal.", "cell_ang": [[12.857, 0.0, 0.0], [-2.052, 12.692, 0.0], [0.0, 0.0, 32.0]], "adsorbate": ["In 1.15 2.56 0.62", "C 2.97 4.69 1.87", "C 3.10 3.38 1.09", "H 3.95 5.14 2.07", "H 2.38 5.43 1.32", "H 2.48 4.54 2.84", "H 3.62 3.52 0.15", "H 3.68 2.64 1.65", "C -1.11 4.71 0.67", "C -0.64 3.50 -0.13", "H -2.01 5.16 0.23", "H -0.34 5.49 0.70", "H -1.36 4.45 1.70", "H -0.42 3.78 -1.16", "H -1.41 2.73 -0.20", "C 3.24 -0.15 0.20", "Si 2.03 -0.45 1.60", "C 2.91 -0.07 3.22", "C 1.54 -2.25 1.57", "N 0.64 0.58 1.36", "Si -0.62 0.72 2.55", "C -0.21 2.14 3.72", "C -2.29 1.10 1.77", "C -0.86 -0.84 3.57", "H 4.07 -0.86 0.27", "H 3.68 0.85 0.20", "H 2.76 -0.30 -0.77", "H 3.81 -0.69 3.32", "H 3.22 0.97 3.28", "H 2.28 -0.28 4.09", "H 0.84 -2.45 0.76", "H 2.42 -2.88 1.42", "H 1.07 -2.57 2.50", "H -0.99 2.28 4.47", "H 0.73 1.95 4.25", "H -0.10 3.09 3.20", "H -2.44 0.53 0.85", "H -3.09 0.81 2.46", "H -2.42 2.16 1.55", "H 0.04 -1.13 4.12", "H -1.65 -0.67 4.30", "H -1.16 -1.68 2.94"], "nearest_atoms_of_the_slab": ["H 0.00 0.00 0.00", "H -3.64 2.10 -0.61", "H 1.05 -3.95 -1.08", "H -2.62 -0.82 -1.12", "O 1.08 3.89 -3.16", "H 2.74 5.64 -1.16", "O 2.37 -1.90 -2.69", "O 5.54 2.57 -1.27", "O -2.59 4.57 -2.29", "H 5.42 5.14 -0.73", "O 0.10 -4.02 -1.22", "O -0.37 -0.34 -0.91", "O 3.34 -3.59 -0.98", "O -3.57 -0.68 -1.25", "O -0.38 5.98 -2.69", "O 1.78 5.74 -1.28", "O 1.19 1.45 -2.17", "Si 1.14 5.45 -2.75", "O 4.97 -1.83 -2.25", "O -4.18 2.83 -0.93", "O -1.39 1.28 -2.71", "O 3.38 2.81 -2.67", "O 4.94 5.94 -0.97", "H 3.77 -4.43 -0.81", "Si 3.67 -2.80 -2.36", "Si -1.88 5.66 -3.24", "O 4.79 0.67 -3.09", "Si -0.08 0.41 -2.28"]}}, "orbital_levels_from_the_vacuum_eV": {"about": "A thin slab's edges differ from a thick crystal's, and may be those of either face. An empty level within 1.2 eV of the vacuum is left out.", "r²SCAN+rVV10": {"free_adsorbate": {"highest_filled": -5.23}, "clean_slab_on_the_mesh": {"highest_filled": -8.39, "lowest_empty": -1.67}, "with_the_adsorbate_on_the_mesh": {"highest_filled": -5.79, "lowest_empty": -1.4, "shares_of_those_on_the_adsorbate": [0.95, 0.23]}}, "HSE06": {"free_adsorbate": {"highest_filled": -5.83}, "clean_slab_on_the_mesh": {"highest_filled": -9.27, "lowest_empty": -1.48}, "with_the_adsorbate_on_the_mesh": {"highest_filled": -6.32, "shares_of_those_on_the_adsorbate": [0.96]}}}, "runs_below": "They are those on the slab with its adsorbate, and any that ran out of memory. The references' had like inputs, and are left out with their warnings. The first steps were stopped after six on purpose, which the DFT code can call a failure.", "run_times": ["relaxations with a learned potential, and not DFT (154 atoms): 76 s on one shared H100.", "search for poses with the learned potential PET-MAD-S 1.6.0 and D3 (154 atoms): 2,443 s on 16 vCPUs (AMD EPYC).", "r²SCAN+rVV10 first steps from several poses in the DFT code, 3 runs (154 atoms): 300 to 630 s each on 8 vCPUs (AMD EPYC).", "r²SCAN+rVV10 relaxation, 4 runs (154 atoms): 148 to 422 s each on 8 vCPUs (AMD EPYC).", "run in the DFT code that needed more memory, 4 runs: 120 to 142 s each on 8 vCPUs (AMD EPYC, Intel Xeon).", "r²SCAN+rVV10 single point, 4 runs (154 atoms): 69 to 256 s each on 16 vCPUs (AMD EPYC, Intel Xeon).", "rev-vdW-DF2 and RPBE single points (154 atoms): 72 s on 8 vCPUs (AMD EPYC).", "HSE06 single point (154 atoms): 13 s on one H200.", "ωB97M-V single point (154 atoms): 22 s on one H200."]}